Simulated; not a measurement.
{"formula": "Pd2B", "space_group": "Pnnm", "property": "Seebeck coefficient against doping and temperature", "of": {"carriers": "holes"}, "method": {"name": "Boltzmann equation at a constant relaxation time, on HSE06's bands with spin–orbit coupling, as our own script fitted them to its levels and r²SCAN's", "program": "The DFT code and BoltzTraP2 26.3.1", "known_error": "In our tests on five undoped semimetals at 300 K, it had the wrong sign in two, and missed the measured coefficients by 8 to 79 μV/K, while it gave another, Fe₂VAl, a false gap of about 1 eV. In later tests with the DFT code on ScAs and WSi₂, whose bands overlap by over 1 eV, it had the right signs, and missed their small coefficients by up to 7 μV/K. Our only test on a doped crystal whose bands overlap by over 0.1 eV in r²SCAN was Cu₃SbSe₄, which is really a semiconductor, and there it missed measured coefficients by up to 370 μV/K."}, "notes": ["Each mass is that of one parabolic band with as many holes and the same conductivity or Seebeck coefficient. Those are of the holes alone, and count the undoped crystal's own among them. The Seebeck mass is null where no such band was found.", "The values without an axis are for grains of all orientations side by side.", "While one sign of carrier conducts, the coefficient depends on how the relaxation time changes with energy, and not on its length. The second set of values has scattering in proportion to the density of states, which in doped crystals missed measurements by more, nearly always falling short, and sometimes had the wrong sign. Among undoped semimetals it had the measured sign in CoSi, NbP, NbAs, TaAs and ScAs, but on r²SCAN's bands not in Fe₂VAl.", "Doping only moves the Fermi level in the static crystal's bands, which is crude at 10²¹ per cm³. Phonon drag and polarons are left out, and whether the crystal can be so doped or so heated isn't calculated."], "caution": "Some of these results are doubtful; see the notes after them.", "values": {"seebeck_coefficient_microvolt_per_K": null}, "structure": {"cell": {"a": 4.701, "b": 5.147, "c": 3.145}, "sites": [["Pd", "4g", 0.2547, 0.3437, 0], ["B", "2a", 0, 0, 0]], "relaxed_in": "r²SCAN", "starting_structure": "a measured one from the Crystallography Open Database"}, "ground_state": {"method": "r²SCAN", "program": "dft", "energy_above_hull_meV_per_atom": 0, "magnetic_order": "none"}, "notes_on_the_results": {"notes": ["The interpolation puts a band edge 124 meV beyond every calculated level, which is more than our check allows. So the figures are only a guide, and aren't counted as this crystal's values.", "The bands are r²SCAN's, corrected by a fit to HSE06's own levels at 85 k-points. Near the edges the fit misses a point that is left out of it by about 4 meV, on average.", "The bands have an overlap of 3.95 eV, against an overlap of 3.14 eV in r²SCAN with spin–orbit coupling. A narrow gap or an overlap can change much with the method, and these results with it.", "Within 0.3 eV of their top, the valence bands have maxima at the zone-boundary point k = (0, 0, 0.5) (one valley), at a point near k = (0, 0.5, 0.25) (2 valleys, 0.24 eV lower) and at a point near k = (0, 0.5, 0.17) (2 valleys, 0.27 eV lower). Here k is in the reciprocal axes of the conventional cell. Valleys with a barrier of under 15 meV between them count as one.", "BoltzTraP2 interpolated the bands from 599 k-points that symmetry leaves distinct, and misses further points in and around the overlap by about 10 meV.", "If the real crystal has a gap, even HSE06 may leave it too narrow or closed, since the structure was relaxed without one, which can move the bonds that set it.", "The undoped crystal's own electrons and holes change the coefficient by 10 μV/K or more up to 10²¹ per cm³ at 300 K, up to 10²¹ at 600 K and up to 10²¹ at 900 K, and the second set's often at heavier doping and lower temperature too. Those values hang on the overlap, and on giving electrons and holes the same relaxation time.", "The undoped values hang on the overlap, and the coefficient above all on the assumption that electrons and holes have the same relaxation time. At 300, 600 and 900 K the two sets disagree even in its sign, so the bands alone don't settle it.", "The highest power factor is sought among the dopings of 10¹⁷ to 10²¹ per cm³ that give the coefficient the carriers' own sign, and leave the Fermi level within 0.5 eV of the overlap. At 300, 600 and 900 K it is still rising at one of those limits. At 300, 600 and 900 K its coefficient is under 100 μV/K in size, so the carriers' own conduction of heat would leave a poor thermoelectric."]}, "run_times": {"this_property": ["r²SCAN+SOC single point with band energies, 8 runs (6 atoms, 700 k-points): from 8 s (bands at 10 k-points) to 17 s (bands at 142 k-points) on 16 vCPUs (AMD EPYC), summing to 1.8 min.", "Gaussian-process model of a hybrid's correction to the bands, 4 runs: 1 s each on 4 vCPUs (Intel Xeon), summing to 4 s.", "HSE06+SOC single point with band energies, 3 runs (6 atoms, 64 k-points, light settings): from 3.1 min (bands at 19 k-points) to 4.2 min (bands at 24 k-points) on 16 vCPUs (AMD EPYC), summing to 11 min.", "BoltzTraP2, band interpolation and Boltzmann transport (6 atoms, 16 bands, 599 irreducible k-points): 15 s on 4 vCPUs (Intel Xeon).", "BoltzTraP2, band interpolation and search for valleys (6 atoms, 16 bands, 599 irreducible k-points): 6 s on 4 vCPUs (Intel Xeon).", "Together these used 3.4 vCPU-hours."]}}